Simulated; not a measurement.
{"film": "NiAl", "face": "NiAl(110)", "precursor": "Ni(PF3)4", "co_reactants": ["AlH(CH3)2"], "about": "A calculated cycle of thermal atomic layer deposition (ALD), in growth on one face of the film itself, so it says nothing of nucleation on another material. Its values are calculated, and use a measurement only where they say so. The precursor and the process may never have been tried, and volatility wasn't calculated. * marks an adsorbed species, (g) a gas and (s) a solid. Formulas show which atoms are joined, and no multiple bonds.", "caveat": "In rev-vdW-DF2's tests of this slab with Cl, CO and an adatom, a finer k-mesh than the energies' moved an energy of adsorption by up to 0.02 eV (1.2%), a wider cell (where the site was the same) by 0.01 eV (1.1%), and more held layers by 0.04 eV (2.9%), where the percentages are of those energies' mean size.", "series": ["Thermal ALD on NiAl(110) with AlH(CH3)2, in which the metal's precursor changes", "Thermal ALD on NiAl(110) from Ni(PF3)4, in which the co-reactant changes", "Thermal ALD from Ni(PF3)4 and AlH(CH3)2, in which the film or its face changes"], "conditions": "Ni(PF3)4 at 10 Pa for 2 s, then AlH(CH3)2 at 100 Pa for 10 s, each followed by 5 s in vacuum. Single AlH(CH3)2 units are in equilibrium with larger molecules, which are taken to land as such units with no barrier.", "method": {"slab": "The slab was cut from the crystal at rev-vdW-DF2's lattice (a = 2.881 Å), and is 6.2 Å thick, with its lowest 50% of atoms held and Al and Ni outermost. In rev-vdW-DF2 it had the lowest surface energy of 8 endings of 5 low-index faces that aren't polar, each in its smallest cell, at chemical potentials midway between those of the film's equilibria with its two neighbouring solids.", "dft": "Plane-wave PAW DFT in our DFT code. Each adsorbed fragment and each step was calculated alone on a slab about 11 to 14 Å wide. Learned potentials proposed poses and paths, and rev-vdW-DF2 gave the structures and the adsorbates' harmonic vibrations. r²SCAN+rVV10, optB88-vdW and RPBE are single points on those. optB88-vdW is close kin to rev-vdW-DF2, so their agreement shows little. RPBE has no dispersion, and can leave a molecule unbound on those structures, which acts as a false barrier to its landing, so its kinetics means little for bulky precursors.", "network": "The steps were listed by rule: the loss of each ligand, the scissions of small fragments, chosen transfers of H and of ligands, and the ways to volatile products. A step outside that list may be faster. A metal complex or silane that any of our cycles doses is taken only in the pose in which it lands, even where a step makes it on the face. Some have a form that is lower by 0.2 to about 2 eV, so such a step can be far too slow. No step here joins C* to C2*, which can matter. The co-reactant by itself runs on all this cycle's steps, which depend on the precursor's ligands, so its own deposit, and whether growth counts as self-limited, can differ greatly between cycles on one face.", "rates": "Harmonic transition-state theory, on the adsorbates' own modes less a saddle's lowest, with those under 50 cm⁻¹ raised to that, and ideal gases with their full entropy. There's no tunnelling, and equivalent paths count once. Diffusion and a molecule's landing in its adsorbed state are assumed to have no barrier. An atom joins or leaves a solid, with no barrier, as a bare adatom. On a flat face a lone one usually lies well above the solid, so the last ligand may leave more easily at a real step or island. A metal atom can also do so with one of the face's O, as at a kink, and in a further run with one halogen. Either can give etching, which may or may not be real. Where DFT's layers of a compound film's own elements, or of Al or Zn, gather into islands, atoms also pass straight between those and the solids, which can speed etching as well as growth, though a step's values are a lone adatom's. Other atoms first have to leave theirs.", "simulation": "Our own mean-field rate equations, with 15 sites a nm² and nothing fitted to measurements, ran from the clean face for up to 100 cycles. Residues can go on building up for thousands, so even a growth that isn't marked as still changing may later fall, or stop. By-products never return, one with a metal, Si or B but no C or H leaves no faster than its vapour pressure in that functional allows (where it isn't also a reactant, and the calculated solids and 100 Pa of O2 can make it up; RPBE's is often many powers of ten above the others', and can give false etching), and the face keeps its structure. In a cycle, residues stay on top and block the face, and a solid that their chemical potentials favour is only noted. The precursor was also run by itself, on the steps that all its cycles on this face share, and once more with its metal's carbides, nitrides, oxides and phosphides free to grow and one atomic layer of the film within reach. Any carbon of its own can also become graphite, with no barrier, in a third such run, and in no other. In those three its own O, and its N except on a nitride, are crowded as its other fragments are. No other solid has a surface of its own, so the model can miss the growth of an oxide that ends a real window. The cycles ended sooner only where they repeated exactly, or were very slow to integrate. Any others are marked as still changing if their deposit varied by over 5% plus 0.005 atoms a nm² in the last 30, unless they swing. A swing's mean can depend on the time steps. The metal and each calculated compound of the film's two elements can grow, with no barrier to nucleation or to mixing, though a bare metal atom reaches a compound only through its pure solid, and one atomic layer of the earlier film can react in each cycle, or in the whole of a reactant's run by itself. Many windows rest on that depth. Bare foreign adatoms that are under 1e-20 a site name no solid, unless the face also holds islands of them, or bare carbon chains.", "crowding": "A fragment's binding weakens as in DFT's layers of it, or of one with the same two or more atoms other than H, and steeply beyond the densest, which a small cell can make too sharp for a large ligand. Any other, and NH3, is raised by the layer's spreading pressure times its van der Waals footprint, and if it's volatile by at most its binding. Any attraction in DFT's layers is left out, unless single atoms gather into islands. A gas with a calculated vapour pressure counts as volatile above 1e-4 Pa, a sharp switch that can itself start or stop the growth. Only this cycle's own layers lend their curves, so another cycle on this face may crowd the same fragment differently. A molecule that may lie on top of the layer takes almost no room, so one that evaporates slowly can pile up past a layer. A metal complex's saddle is raised as its reactants are, and any other by the mean of its two sides. There are no hydrogen bonds between unlike species, so NH3 and H2O are hindered too much. In 5678 of our rev-vdW-DF2 calculations of a fragment or a saddle in a layer of another, made after this rule was chosen, the mean rise was 0.52 eV, and 0.80 eV by this rule, whose mean error was 0.50 eV (77% of the rises' mean size). 40% of those layers were of O, CO, Cl or F, and 75% on pure metals. A full layer can jam, since a step's products need their whole size in it, which can give a false lack of growth. Growth can be very sensitive to those sizes: making one residue 7% smaller cut one cycle's a hundredfold, and giving fragments that differ only in H their own sizes, in place of one, moved some onsets by over 200 K, in several functionals alike. The model also assumes that H crowds only H, that bare metal atoms crowd only each other, that a co-reactant's own O, N, halogen, Si, B, Al or Zn species crowd only each other (but for O beside a halide or oxide precursor), and that all the rest crowd each other. In DFT's layers those groups do crowd each other. The assumption stands in for a real layer's defects and for reactions on top of it, so the groups' amounts can add up to more than a real face holds. One further run has a single group."}, "checks_against_measurements": ["This model missed our pass mark against published processes (70% of each outcome right, and temperatures within 50 K, better than guessing their median and 75% in order). So did an earlier version, whose cases guided its changes. It ran at its own doses, on flat faces, and is fitted to no case, but wasn't built blind to any. Growth counted, self-limited or not, at any temperature that the paper tried, unless one foreign solid stayed favoured. The figures are rev-vdW-DF2's. Its new cases are too few for a pass. Of 6 processes that grew the metal, it grew it in 3, but all of those are just old cases with one more dose. In 6 that grew an oxide or a nitride, it grew no metal, but nothing else either. For 7 precursors, its temperatures of decomposition were a mean 219 K from the published ones (42% of the absolute temperature; +162 K with its sign), or 120 K (23%; +40 K) if their carbon can become graphite, against 85 K for guessing their median. Many of the published ones are only upper bounds, and one is disputed. On the old cases, which are no test of the changes, it grew the metal in 19 of the 24 that did (RPBE in 4, and rev-vdW-DF2 in 2 if every adsorbate crowds every other), and wrongly in 3 of the 11 that didn't. It was off by 78 K (16%; +58 K) in 18 lowest reported temperatures of growth, against 47 K for guessing, and by 267 K (50%; +255 K) in 8 of decomposition, or 126 K (24%; +37 K) with graphite, against 86 K. Temperatures outside 50 to 650 °C count as those ends, and without graphite 9 of the 15 precursors didn't decompose below 650 °C. Most of the processes that grew the metal burn the ligands of Ru, Rh or Ir, and none confirms the model's growth from a chloride, or of a silicide or an aluminide.", "Against the tabulated enthalpies of 26 whole reactions of 12 precursors (halides, carbonyls and RuO₄), for each molecule of precursor, the mean absolute error was 1.57 eV (47% of the mean size) in rev-vdW-DF2, 1.59 (47%) in r²SCAN+rVV10, 1.94 (57%) in optB88-vdW and 1.76 (52%) in RPBE. Every one was too far uphill in every method, so the methods' spread doesn't show this error. VASP repeated three of them in all but RPBE, and was a further 0.05 to 0.36 eV uphill (2% to 13% of the error). In rev-vdW-DF2, 93 differences between them of over 0.3 eV (5.1 on average) were 15% off, and 95% had the right sign. So rev-vdW-DF2 missed our pass mark (0.5 eV and 15%). For 3 that burn two precursors' ligands, the mean absolute error was 5.53 eV (8.9% of the mean size) in rev-vdW-DF2, 4.46 (7.1%) in r²SCAN+rVV10, 5.67 (9.1%) in optB88-vdW and 4.88 (7.8%) in RPBE. So rev-vdW-DF2 missed our pass mark (the same).", "Against 15 barriers of small molecules on Ru, Rh, Ir and NiAl, derived from measurements (three are those of functionals that match molecular beams, one of them RPBE), the mean absolute error was 0.41 eV (46% of the mean size) in rev-vdW-DF2, 0.50 (55%) in r²SCAN+rVV10, 0.35 (39%) in optB88-vdW and 0.16 (18%) in RPBE. On average rev-vdW-DF2 put the 7 from the gas 0.56 eV (77%) too low, the 5 splittings on the surface 0.29 eV (31%) too low and the 3 recombinations 0.28 eV (22%) too high. In rev-vdW-DF2, 29 differences between them of over 0.2 eV (0.87 on average) were 58% off, and 86% had the right sign. So rev-vdW-DF2 missed our pass mark (0.2 eV and 25%, with differences under 50% off and 85% right in sign). RPBE met it. Trends between faces are barely tested. No measured case had a halogen, a precursor or a large ligand, or was on Mo or a silicide.", "Against 9 binding energies of H, O and small molecules on Ru, Rh and Ir, derived from measurements, the mean absolute error was 0.33 eV (29% of the mean size) in rev-vdW-DF2, 0.49 (43%) in r²SCAN+rVV10, 0.33 (29%) in optB88-vdW and 0.29 (25%) in RPBE. In rev-vdW-DF2, all of them were too strong. RPBE's error is mostly that of NH₃ and two alkanes, which it binds too weakly or not at all. In rev-vdW-DF2, 7 differences between them of over 0.2 eV (0.61 on average) were 25% off, and 100% had the right sign. So rev-vdW-DF2 missed our pass mark (0.2 eV and 25%, with differences under 50% off and 85% right in sign). Trends between faces are barely tested. No measured case had a halogen, a precursor or a large ligand, or was on Mo or a compound."], "this_network": {"fragments": 52, "steps": {"with a saddle": 66, "with no saddle on their lowest proposed path": 2, "dropped, since a fragment of theirs falls apart by itself": 1}, "layers": 13}, "how_steps_are_given": "Each functional's list is the reaction energy and the barrier (electronic, in eV), and log10 of the rate constant per second at 200, 300 and 400 °C. All are for the bare face, and count from reactants that lie apart, so crowding changes them. A rate is the constant times each reactant's coverage, and a landing's is for one site at its dose's pressure. The bonds and the prefactor are rev-vdW-DF2's, and the prefactor goes with the electronic barrier at 300 °C. The lists of fastest steps rank only scissions, chosen transfers and desorption, and not additions or most other reverse steps, which may be faster.", "cycle": {"simulation": "rev-vdW-DF2's at 400 °C", "outcome": "the cycles deposit an excess of the co-reactant's metal, with solid C favoured; the co-reactant by itself, from the clean face, goes on depositing its own metal", "route": "A closed route for one unit of film, which doesn't run at any useful rate. It's pieced together from the commonest steps in any of that simulation's cycles, with a preference for taking up a co-reactant and for ordinary by-products.", "net": {"reaction": "Ni(PF3)4(g) + 3/2 AlH(CH3)2(g) → NiAl(s) + 1/2 Al(CH3)3(g) + 4 PF3(g) + 3/2 CH4(g)", "electronic energy, and free energy at 200, 300 and 400 °C with each gas at 1 bar, in eV": {"rev-vdW-DF2": [-1.09, -3.48, -3.96, -4.42], "r²SCAN+rVV10": [-0.54, -2.93, -3.41, -3.87], "optB88-vdW": [-0.92, -3.32, -3.79, -4.26], "RPBE": [-1.49, -3.88, -4.36, -4.82]}, "agreement": "The functionals agree on the sign at 300 °C, where they differ by up to 0.95 eV, or 24% of its mean size.", "by_other_methods": {"about": "Enthalpy at 298 K, partly from measurement. The gases and the solid's free atoms are in each method, in Gaussians, with rev-vdW-DF2's vibrations. The atoms condense by their elements' measured enthalpies of sublimation (CRC Handbook, 2000), and a compound forms from its elements in rev-vdW-DF2. It has no spin–orbit coupling, whose lowering of a heavy atom would put deposition further downhill. No rate or simulation uses it. Against the tabulated enthalpies of 12 reductions of gaseous halides and oxides by H₂, the mean absolute error was 0.46 eV (20% of the mean size) in ωB97M-V, 0.55 (23%) in ωB97M(2) and 0.35 (15%) in CCSD(T). So ωB97M-V missed our pass mark (0.5 eV and 15%). On the 26 reactions by which the slabs' methods were checked, the mean absolute error was 0.72 eV (21% of the mean size) in ωB97M-V, 0.85 (25%) in ωB97M(2) and 0.32 (9.4%) in CCSD(T). On the 3 that burn ligands, the mean absolute error was 1.68 eV (2.7% of the mean size) in ωB97M-V, 1.68 (2.7%) in ωB97M(2) and 0.32 (2.1%) in CCSD(T) (on the 1 that gave a value). No scored case had Rh or Ir. The double hybrid ωB97M(2) can break down on Ni and Co complexes: it gives 4.0 eV for Ni(CO)4 → Ni + 4 CO, over twice CCSD(T)'s 1.9. No scored case had Co.", "enthalpy_at_25_°C_eV": {"CCSD(T)": -0.98, "ωB97M-V": -1.74, "ωB97M(2)": 0.95}}}, "doses": [{"dose": "Ni(PF3)4", "sum": "Ni(PF3)4(g) + Al* → NiAl(s) + 4 PF3(g)", "steps": [{"step": "Ni(PF3)4(g) → Ni(PF3)4*", "rev-vdW-DF2": [-0.45, 0.0, 3.6, 3.1, 2.7], "r²SCAN+rVV10": [-0.52, 0.0, 3.6, 3.6, 3.3], "optB88-vdW": [-0.63, 0.0, 3.6, 3.6, 3.5], "RPBE": [0.18, 0.18, -3.0, -2.4, -2.0]}, {"step": "Ni(PF3)4* → Ni(PF3)3* + PF3*", "rev-vdW-DF2": [-1.19, 1.29, 0.2, 2.5, 4.2], "r²SCAN+rVV10": [-1.48, 1.52, -2.3, 0.5, 2.5], "optB88-vdW": [-1.08, 1.2, 1.1, 3.3, 4.9], "RPBE": [-0.23, 1.47, -1.8, 1.0, 2.9], "bonds_at_the_saddle": "Ni–P 3.19 Å", "log10_prefactor": 13.9}, {"step": "Ni(PF3)3* → Ni(PF3)2* + PF3*", "rev-vdW-DF2": [-0.34, 0.22, 10.2, 10.6, 10.9], "r²SCAN+rVV10": [-0.39, 0.21, 10.2, 10.6, 10.9], "optB88-vdW": [-0.29, 0.2, 10.3, 10.7, 11.0], "RPBE": [-0.38, 0.23, 10.1, 10.5, 10.8], "bonds_at_the_saddle": "Ni–P 3.38 Å", "log10_prefactor": 12.5}, {"step": "Ni(PF3)2* → Ni(PF3)* + PF3*", "rev-vdW-DF2": [0.34, 0.54, 6.8, 7.8, 8.5], "r²SCAN+rVV10": [0.35, 0.54, 6.8, 7.8, 8.5], "optB88-vdW": [0.37, 0.54, 6.8, 7.8, 8.5], "RPBE": [0.26, 0.56, 6.5, 7.6, 8.3], "bonds_at_the_saddle": "Ni–P 2.59 Å", "log10_prefactor": 12.5}, {"step": "Ni(PF3)* → Ni* + PF3*", "rev-vdW-DF2": [0.37, 0.79, 3.9, 5.4, 6.4], "r²SCAN+rVV10": [0.33, 0.71, 4.8, 6.1, 7.0], "optB88-vdW": [0.4, 0.85, 3.3, 4.9, 5.9], "RPBE": [0.5, 1.04, 1.3, 3.2, 4.5], "bonds_at_the_saddle": "Ni–F 2.41 Å", "log10_prefactor": 12.3}, {"step": "PF3* → PF3(g)", "times": "4", "rev-vdW-DF2": [1.03, 1.03, 6.4, 8.1, 9.3], "r²SCAN+rVV10": [1.39, 1.39, 2.6, 5.0, 6.6], "optB88-vdW": [1.01, 1.01, 6.6, 8.3, 9.4], "RPBE": [0.5, 0.5, 12.1, 12.8, 13.1], "log10_prefactor": 17.2}, {"step": "Ni* → Ni(s)", "reaction_energy_eV": {"rev-vdW-DF2": -0.96, "r²SCAN+rVV10": -1.2, "optB88-vdW": -0.92, "RPBE": -0.87}}, {"step": "Ni(s) + Al* → NiAl(s)", "reaction_energy_eV": {"rev-vdW-DF2": -1.5, "r²SCAN+rVV10": -1.62, "optB88-vdW": -1.43, "RPBE": -1.6}}]}, {"dose": "AlH(CH3)2", "sum": "3/2 AlH(CH3)2(g) → 1/2 Al(CH3)3(g) + Al* + 3/2 CH4(g)", "steps": [{"step": "AlH(CH3)2(g) → AlH(CH3)2*", "times": "3/2", "rev-vdW-DF2": [-1.78, 0.0, 3.7, 4.8, 4.9], "r²SCAN+rVV10": [-2.09, 0.0, 2.7, 4.1, 4.8], "optB88-vdW": [-1.72, 0.0, 3.6, 4.7, 4.9], "RPBE": [-1.06, 0.0, 4.6, 5.0, 4.9]}, {"step": "AlH(CH3)2* → Al(CH3)2* + H*", "times": "3/2", "rev-vdW-DF2": [-0.1, 0.06, 12.9, 13.0, 13.1], "r²SCAN+rVV10": [-0.14, 0.05, 13.0, 13.1, 13.1], "optB88-vdW": [-0.07, 0.08, 12.7, 12.8, 12.9], "RPBE": [-0.11, 0.06, 13.0, 13.1, 13.1], "bonds_at_the_saddle": "Al–H 2.54 Å", "log10_prefactor": 13.6}, {"step": "Al(CH3)2* → Al(CH3)* + CH3*", "rev-vdW-DF2": [0.25, 0.42, 7.2, 8.0, 8.5], "r²SCAN+rVV10": [0.08, 0.36, 7.8, 8.5, 8.9], "optB88-vdW": [0.37, 0.45, 6.8, 7.7, 8.2], "RPBE": [0.39, 0.56, 5.7, 6.7, 7.4], "bonds_at_the_saddle": "Al–C 3.01 Å", "log10_prefactor": 11.7}, {"step": "Al(CH3)* → Al* + CH3*", "rev-vdW-DF2": [1.26, 1.47, -3.4, -0.7, 1.2], "r²SCAN+rVV10": [1.33, 1.69, -5.6, -2.5, -0.4], "optB88-vdW": [1.33, 1.47, -3.3, -0.6, 1.3], "RPBE": [1.63, 1.81, -6.9, -3.6, -1.3], "bonds_at_the_saddle": "Al–C 3.02 Å", "log10_prefactor": 12.3}, {"step": "Al(CH3)2* + CH3* → Al(CH3)3*", "times": "1/2", "rev-vdW-DF2": [0.11, 0.24, 9.9, 10.4, 10.7], "r²SCAN+rVV10": [0.26, 0.33, 9.0, 9.6, 10.0], "optB88-vdW": [0.0, 0.2, 10.3, 10.7, 11.0], "RPBE": [0.08, 0.27, 9.6, 10.1, 10.5], "bonds_at_the_saddle": "Al–C 2.90 Å", "log10_prefactor": 12.5}, {"step": "Al(CH3)3* → Al(CH3)3(g)", "times": "1/2", "rev-vdW-DF2": [0.91, 0.91, 8.6, 10.2, 11.2], "r²SCAN+rVV10": [1.08, 1.08, 6.8, 8.6, 9.9], "optB88-vdW": [0.93, 0.93, 8.4, 10.0, 11.0], "RPBE": [-0.05, 0.0, 13.0, 13.1, 13.1], "log10_prefactor": 18.2}, {"step": "CH3* + H* → CH4*", "times": "3/2", "rev-vdW-DF2": [-0.58, 0.78, 5.3, 6.8, 7.9], "r²SCAN+rVV10": [-0.33, 0.97, 3.2, 5.1, 6.5], "optB88-vdW": [-0.72, 0.74, 5.7, 7.1, 8.2], "RPBE": [-1.03, 0.64, 6.8, 8.1, 9.0], "bonds_at_the_saddle": "C–H 1.61 Å", "log10_prefactor": 13.7}, {"step": "CH4* → CH4(g)", "times": "3/2", "rev-vdW-DF2": [0.11, 0.11, 11.7, 11.7, 11.7], "r²SCAN+rVV10": [0.12, 0.12, 11.6, 11.6, 11.6], "optB88-vdW": [0.15, 0.15, 11.3, 11.4, 11.4], "RPBE": [-0.05, 0.0, 13.0, 13.1, 12.9], "log10_prefactor": 12.7}]}]}, "competing_reactions": {"fastest_steps_of_each_reactant_and_ligand": {"Ni(PF3)4*": [{"step": "Ni(PF3)4* → Ni(PF3)4(g)", "rev-vdW-DF2": [0.45, 0.45, 12.9, 13.1, 13.1], "r²SCAN+rVV10": [0.52, 0.52, 12.1, 12.9, 13.1], "optB88-vdW": [0.63, 0.63, 10.9, 11.9, 12.6], "RPBE": [-0.18, 0.0, 13.0, 13.1, 13.1], "log10_prefactor": 17.0}, {"step": "Ni(PF3)4* → Ni(PF3)3* + PF3*", "values": "as above"}], "AlH(CH3)2*": [{"step": "AlH(CH3)2* → Al(CH3)2* + H*", "values": "as above"}, {"step": "AlH(CH3)2* → AlH(CH3)* + CH3*", "rev-vdW-DF2": [0.28, 0.39, 8.0, 8.7, 9.2], "r²SCAN+rVV10": [0.11, 0.31, 8.8, 9.3, 9.7], "optB88-vdW": [0.39, 0.43, 7.5, 8.3, 8.8], "RPBE": [0.39, 0.53, 6.5, 7.4, 8.1], "bonds_at_the_saddle": "Al–C 2.99 Å", "log10_prefactor": 12.1}, {"step": "AlH(CH3)2* → AlH(CH3)2(g)", "rev-vdW-DF2": [1.78, 1.78, -1.3, 1.8, 4.0], "r²SCAN+rVV10": [2.09, 2.09, -4.5, -0.8, 1.7], "optB88-vdW": [1.72, 1.72, -0.7, 2.3, 4.5], "RPBE": [1.06, 1.06, 6.4, 8.2, 9.4], "log10_prefactor": 17.5}], "PF3*": [{"step": "PF3* → PF3(g)", "values": "as above"}, {"step": "PF3* → PF2* + F*", "rev-vdW-DF2": [-0.15, 0.68, 6.3, 7.6, 8.4], "r²SCAN+rVV10": [-0.08, 0.84, 4.6, 6.2, 7.2], "optB88-vdW": [-0.19, 0.62, 6.9, 8.1, 8.8], "RPBE": [-0.08, 0.8, 5.1, 6.5, 7.5], "bonds_at_the_saddle": "P–F 2.39 Å", "log10_prefactor": 13.5}], "CH3*": [{"step": "CH3* → CH2* + H*", "rev-vdW-DF2": [0.4, 0.87, 5.1, 6.5, 7.5], "r²SCAN+rVV10": [0.36, 0.89, 5.0, 6.4, 7.5], "optB88-vdW": [0.43, 0.92, 4.6, 6.1, 7.2], "RPBE": [0.53, 0.96, 4.2, 5.8, 6.9], "bonds_at_the_saddle": "C–H 1.88 Å", "log10_prefactor": 14.2}, {"step": "CH3* → CH3(g)", "rev-vdW-DF2": [1.69, 1.69, -0.5, 2.4, 4.4], "r²SCAN+rVV10": [1.69, 1.69, -0.6, 2.4, 4.4], "optB88-vdW": [1.59, 1.59, 0.5, 3.3, 5.2], "RPBE": [1.12, 1.12, 5.5, 7.4, 8.7], "log10_prefactor": 17.2}]}, "the_precursor_alone": {"about": "One dose and purge of the precursor on the clean face at 400 °C, in rev-vdW-DF2's simulation.", "gases_given_off_less_taken_up_per_nm2": {}, "left_on_each_nm2": {}}, "by_thermodynamics": {"about": "Each reactant's most favourable overall reaction by itself or with the film, whatever its rate, among the calculated solids and this network's gases, by rev-vdW-DF2's free energy at 300 °C.", "Ni(PF3)4": {"reaction": "5 NiAl(s) + Ni(PF3)4(g) → 4 AlF3(s) + 3 Ni2P(s) + AlP(s)", "electronic energy, and free energy at 200, 300 and 400 °C with each gas at 1 bar, in eV": {"rev-vdW-DF2": [-18.67, -17.05, -16.72, -16.39], "r²SCAN+rVV10": [-20.41, -18.78, -18.45, -18.12], "optB88-vdW": [-20.08, -18.45, -18.12, -17.79], "RPBE": [-14.41, -12.79, -12.46, -12.13]}, "agreement": "The functionals agree on the sign at 300 °C, where they differ by up to 5.99 eV, or 36% of its mean size."}, "AlH(CH3)2": {"reaction": "2 NiAl(s) + AlH(CH3)2(g) → Ni2Al3(s) + 1/4 C(s) + 7/4 CH4(g)", "electronic energy, and free energy at 200, 300 and 400 °C with each gas at 1 bar, in eV": {"rev-vdW-DF2": [-2.04, -1.97, -1.98, -1.99], "r²SCAN+rVV10": [-2.14, -2.07, -2.08, -2.09], "optB88-vdW": [-1.98, -1.91, -1.92, -1.93], "RPBE": [-1.93, -1.87, -1.88, -1.88]}, "agreement": "The functionals agree on the sign at 300 °C, where they differ by up to 0.20 eV, or 10% of its mean size."}}, "decomposition_in_the_gas": {"method": "Single points in Gaussian bases in our DFT code, on PBE0-D3(BJ) structures, for the single steps that a search with the learned potential OrbMol-v2 found likeliest. Saddles have transition-state theory's rates, and bonds that break without one a ceiling, from rejoining at every collision. The rates are for 10 Pa of the vapour in 100 Pa of N2, and are forward ones alone, so less is lost where the products rejoin. Surfaces, chains and routes of several steps aren't counted, and can be far faster. Against 5 measured rates of silanes' and aluminium alkyls' eliminations at high pressure, the rates were off by a mean factor of 18.1 in ωB97M-V, 19.8 in PBE0-D3(BJ) and 86.0 in r²SCAN-D4. As free-energy barriers, in ωB97M-V, 8 differences between them of over 0.2 eV (0.68 on average) were 29% off, and 100% had the right sign. So ωB97M-V missed our pass mark (tenfold, with differences under 50% off and 85% right in sign). No transition metal's rate was checked, nor the slowing at low pressure. These rates aren't in the simulation.", "Ni(PF3)4": {"fastest_at_400_°C": "Ni(PF3)4 → Ni(PF3)3 + PF3", "log10 of a ceiling on the calculated channels' forward rate per second at 200, 300 and 400 °C": {"ωB97M-V": [4.4, 6.3, 6.7], "PBE0-D3(BJ)": [3.4, 6.0, 6.6], "r²SCAN-D4": [0.8, 4.1, 6.1], "ωB97M(2)": [-0.8, 2.8, 5.3], "CCSD(T)": [2.4, 5.4, 6.5]}}, "AlH(CH3)2": {"fastest_at_400_°C": "AlH(CH3)2 → AlH(CH3) + CH3", "log10 of a ceiling on the calculated channels' forward rate per second at 200, 300 and 400 °C": {"ωB97M-V": [-20.9, -14.0, -9.5], "PBE0-D3(BJ)": [-19.9, -12.5, -7.8], "r²SCAN-D4": [-18.8, -11.5, -6.9], "ωB97M(2)": [-21.1, -13.9, -9.3], "CCSD(T)": [-20.2, -13.2, -8.7]}, "notes_on_the_results": {"doubts": ["The splitting of Al2H2(CH3)4 or Al3H3(CH3)6 isn't counted as decomposition. In ωB97M-V, under 0.1% of the formula units in 10 Pa are single AlH(CH3)2 at 100 °C, and 99.9% at 400 °C. The total lacks their reactions with each other, and the oligomers' own channels."]}}}}, "simulated_growth": {"about": "Simulated every 25 °C. Growth is the metal's atoms a nm² in the last cycle, and counts from 0.15. It's unlimited, as in chemical vapour deposition, if it's over 30 or if a dose of the precursor by itself still deposits over a quarter as much after 200 to 1,900 s of it, on the shared steps, which lack any traps or routes that this cycle's add. That deposit may then still be changing, by tenfold or more. What one reactant deposits otherwise is named at about that share, and etching is a net loss of the metal. Such rates assume an endless supply of gas. Self-limited growth needn't be saturated, since the cycle may clear the residues that stop a reactant by itself. A window is where growth is self-limited, the metal's share of the deposit is within 9 at.% of the film's, the precursor doesn't go on depositing with its residues, and no foreign solid is named. One is named only if it's favoured at the end of every dose (in unlimited growth, of the precursor's), among the elements and the incomplete set of compounds, nearly all binary, that were calculated. The face also has to hold over one atom a nm² of each of its foreign elements, even if only in whole ligands, so a solid may be favoured within a window too. Of several, the one that gains most for each of its atoms is named, though another may be more stable. All four functionals put every checked deposition from a halide, a carbonyl or RuO4 too far uphill, by about half of its enthalpy's mean size, so a lack of growth, or etching, may be false even where they agree.", "doubt": "Near or below the simulated amounts of Al(CH3)*, DFT's layers rebuild the face or react, so their saturation is unsure, and a real face may go on reacting.", "rev-vdW-DF2": {"outcomes": {"50 to 200 °C": "no growth of NiAl, with solid C favoured", "225 °C": "no growth of NiAl, with solid C favoured; the co-reactant by itself, from the clean face, goes on depositing its own metal", "250 to 650 °C": "the cycles deposit an excess of the co-reactant's metal, with solid C favoured; the co-reactant by itself, from the clean face, goes on depositing its own metal"}, "°C": [100, 150, 200, 250, 300, 350, 400], "Ni in a cycle": [0, 0, 0, 0, 0, 0, 0], "Al in a cycle": [0, 0, 0, 1.3, 18, 180, 1300], "Ni from the precursor alone": [0, 0, 0, 0, 0, 0, 0], "atoms from AlH(CH3)2 alone, in one dose after a long exposure of the clean face": [0, 0, 0.053, 1.2, 18, 180, 1300], "at_225_°C_where_the_cycles_give_no_growth": {"left_on_each_nm2": {"Al*": 13, "Al(CH3)*": 8.5, "C2*": 4.3}}}, "r²SCAN+rVV10": {"outcomes": {"50 to 275 °C": "no growth of NiAl, with solid C favoured", "300 °C": "no growth of NiAl, with solid C favoured; the co-reactant by itself, from the clean face, goes on depositing its own metal", "325 to 650 °C": "the cycles deposit an excess of the co-reactant's metal, with solid C favoured; the co-reactant by itself, from the clean face, goes on depositing its own metal"}, "°C": [100, 150, 200, 250, 300, 350, 400], "Ni in a cycle": [0, 0, 0, 0, 0, 0, 0], "Al in a cycle": [0, 0, 0, 0.0075, 0.29, 3.9, 36], "Ni from the precursor alone": [0, 0, 0, 0, 0, 0, 0], "atoms from AlH(CH3)2 alone, in one dose after a long exposure of the clean face": [0, 0, 0, 0, 0.28, 3.8, 36], "still_changing_in_the_last_cycle": "275 °C", "at_300_°C_where_the_cycles_give_no_growth": {"left_on_each_nm2": {"Al*": 13, "Al(CH3)*": 8.5, "C2*": 4.3}}}, "optB88-vdW": {"outcomes": {"50 to 200 °C": "no growth of NiAl, with solid C favoured", "225 °C": "no growth of NiAl, with solid C favoured; the co-reactant by itself, from the clean face, goes on depositing its own metal", "250 to 650 °C": "the cycles deposit an excess of the co-reactant's metal, with solid C favoured; the co-reactant by itself, from the clean face, goes on depositing its own metal"}, "°C": [100, 150, 200, 250, 300, 350, 400], "Ni in a cycle": [0, 0, 0, 0, 0, 0, 0], "Al in a cycle": [0, 0, 0, 1.4, 20, 180, 1000], "Ni from the precursor alone": [0, 0, 0, 0, 0, 0, 0], "atoms from AlH(CH3)2 alone, in one dose after a long exposure of the clean face": [0, 0, 0.061, 1.4, 20, 180, 1000], "at_225_°C_where_the_cycles_give_no_growth": {"left_on_each_nm2": {"Al*": 13, "Al(CH3)*": 8.5, "C2*": 4.3}}}, "RPBE": {"outcomes": {"50 to 325 °C": "no growth of NiAl, with solid C favoured", "350 °C": "no growth of NiAl, with solid C favoured; the co-reactant by itself, from the clean face, goes on depositing its own metal", "375 to 650 °C": "the cycles deposit an excess of the co-reactant's metal, with solid C favoured; the co-reactant by itself, from the clean face, goes on depositing its own metal"}, "°C": [100, 150, 200, 250, 300, 350, 400], "Ni in a cycle": [0, 0, 0, 0, 0, 0, 0], "Al in a cycle": [0, 0, 0, 0, 0.022, 0.57, 5.1], "Ni from the precursor alone": [0, 0, 0, 0, 0, 0, 0], "atoms from AlH(CH3)2 alone, in one dose after a long exposure of the clean face": [0, 0, 0, 0, 0.015, 0.4, 4.4], "at_350_°C_where_the_cycles_give_no_growth": {"left_on_each_nm2": {"Al*": 13, "Al(CH3)*": 6.3, "C2*": 1.0, "C*": 0.1}}}, "rev-vdW-DF2, if every adsorbate crowds every other": {"50 to 75 °C": "no growth of NiAl", "100 to 275 °C": "no growth of NiAl, with solid C favoured", "300 °C": "no growth of NiAl, with solid C favoured; the co-reactant by itself, from the clean face, goes on depositing its own metal", "325 to 375 °C": "the cycles deposit an excess of the co-reactant's metal, with solid C favoured; the co-reactant by itself, from the clean face, goes on depositing its own metal", "400 to 650 °C": "the cycles deposit an excess of the co-reactant's metal; the co-reactant by itself, from the clean face, goes on depositing its own metal"}}, "one_simulated_cycle": {"about": "Cycle 5 of rev-vdW-DF2's simulation at 400 °C, on each nm². Only the largest amounts are given.", "doses": [{"dose": "Ni(PF3)4", "gases_given_off_less_taken_up": {"CH3(g)": 0.036}, "left_after_its_purge": {"Al*": 13, "Al(CH3)*": 6.4, "C2*": 4.3}, "change_in_solids": {"Al(s)": 0.038}}, {"dose": "AlH(CH3)2", "gases_given_off_less_taken_up": {"H2(g)": 3200, "AlH(CH3)2(g)": -1400, "C2H2(g)": 1200, "CH3(g)": 120, "Al(CH3)3(g)": 33, "CH4(g)": 8.6, "AlH2(CH3)(g)": 0.98}, "left_after_its_purge": {"Al*": 13, "Al(CH3)*": 6.5, "C2*": 4.3}, "change_in_solids": {"Al(s)": 1300}}]}, "simulated_window_up_to_400_°C": {"rev-vdW-DF2": "none", "r²SCAN+rVV10": "none", "optB88-vdW": "none", "RPBE": "none", "agreement": "No functional has one.", "rev-vdW-DF2, if every adsorbate crowds every other": "none"}}